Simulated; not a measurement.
{"formula": "PtSiBi", "space_group": "C2/m", "property": "Bader charges", "method": {"name": "r²SCAN, with Bader's analysis of the density", "program": "our DFT code", "known_error": "In our tests on over 100 crystals, our DFT code's and VASP's mean charges of an element differed by 0.01 e in the median, and by about 0.3 e at most, in perchlorates, where our DFT code's match a calculation with all the electrons."}, "notes": ["A Bader charge is not an oxidation state: in a salt it's usually smaller, and in an alloy it also counts how the atoms share the space.", "Our own script averages the atoms' charges, and gives any maximum of the density on a bond between two like atoms of a non-metal or metalloid to those atoms.", "Electrons between the atoms, as in an electride, count as an atom's unless the density has a maximum there.", "The values leave out spin–orbit coupling."], "caution": "The crystal's structure or ground state is in some doubt; see the notes after the results.", "structure": {"cell": {"a": 8.803, "b": 3.867, "c": 7.613, "beta": 96.78}, "sites": [["Pt", "4i", 0.1865, 0, 0.286], ["Si", "4i", 0.3725, 0, 0.5438], ["Bi", "4i", 0.1281, 0, 0.8634]], "relaxed_in": "r²SCAN", "starting_structure": "a calculated one from the Alexandria database"}, "values": {"mean_charges_e": {"Pt": -1.55, "Si": 1.12, "Bi": 0.43}, "mean_basin_volumes_Å3": {"Pt": 25.1, "Si": 12.8, "Bi": 26.4}}, "ground_state": {"method": "r²SCAN", "program": "our DFT code", "energy_above_hull_meV_per_atom": 99, "magnetic_order": "none"}, "notes_on_the_results": {"notes": ["The remaining notes are on the crystal's structure and ground state.", "Another structure of this formula, one built by analogy with a form of PtSiSb, in space group Pbca, lies 13 meV per atom below the crystal."]}, "run_times": {"this_property": ["Our DFT code, r²SCAN single point with Bader charges (6 atoms, 675 k-points): 36 s on 4 vCPUs (Intel Xeon)."]}}